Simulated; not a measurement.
{"formula": "C7H5N3OS", "space_group": "P2_1/c", "property": "spin–orbit splittings at the band edges", "method": {"name": "r²SCAN with spin–orbit coupling", "program": "dft", "known_error": "In our tests on 11 semiconductors with no atom heavier than tellurium, r²SCAN's split-off energies were typically 5% under the measured ones (in Carrier and Wei, arXiv:cond-mat/0403409), while its gaps are usually too narrow, and its spin splittings have had only one test against measurement (Sakano et al., arXiv:1205.3005)."}, "notes": ["The bands, and so the gap, were made self-consistent with spin–orbit coupling, with no atom moved.", "The crystal has an inversion, which with time reversal keeps every level twofold, so no band's spins are split.", "Coordinates of k are in the reciprocal axes of the conventional cell.", "The remaining notes are on the crystal's structure and ground state.", "In a crystal of molecules, the gap in r²SCAN+rVV10 was typically 35 to 45% narrower than by G₀W₀ in our tests."], "structure": {"cell": {"a": 4.982, "b": 18.016, "c": 8.401, "beta": 100.81}, "sites": [["C", "4e", 0.0157, 0.1592, 0.1159], ["C", "4e", 0.2021, 0.5782, 0.8587], ["C", "4e", 0.2899, 0.1602, 0.9412], ["C", "4e", 0.3566, 0.5273, 0.7906], ["C", "4e", 0.3791, 0.6764, 0.7381], ["C", "4e", 0.4602, 0.1291, 0.8368], ["C", "4e", 0.4719, 0.0529, 0.8096], ["H", "4e", 0.0255, 0.7224, 0.8972], ["H", "4e", 0.0636, 0.5604, 0.9368], ["H", "4e", 0.3394, 0.0314, 0.3141], ["H", "4e", 0.348, 0.0144, 0.8637], ["H", "4e", 0.3812, 0.736, 0.7189], ["O", "4e", 0.1587, 0.1139, 0.0299], ["N", "4e", 0.067, 0.2284, 0.0706], ["N", "4e", 0.2128, 0.6514, 0.8329], ["N", "4e", 0.2384, 0.2295, 0.9619], ["S", "4e", 0.1707, 0.6287, 0.255]], "relaxed_in": "r²SCAN+rVV10", "starting_structure": "a measured one from the Crystallography Open Database"}, "values": {"r²SCAN_gap_without_the_coupling_eV": 2.62, "r²SCAN_gap_with_the_coupling_eV": 2.62, "valence_top_at": "Γ", "conduction_bottom_at": "near k = (0.04, 0, 0.25)", "valence_spin_splitting_meV": 0, "valence_spin_splitting_coefficient_α_eV_Å": 0, "conduction_spin_splitting_meV": 0, "conduction_spin_splitting_coefficient_α_eV_Å": 0}, "ground_state": {"method": "r²SCAN+rVV10", "program": "dft", "energy_above_hull_meV_per_atom": 277, "magnetic_order": "none"}, "notes_on_the_results": {"notes": ["Without the coupling, neither edge is a threefold level that lies clear of the other bands, so no split-off energy is given.", "The remaining notes are on the crystal's structure and ground state.", "Its volume ends 6% smaller than in the measured structure from which it began. The calculation leaves out thermal and zero-point expansion."]}, "run_times": {"this_property": ["r²SCAN single point, 2 runs (68 atoms): 16 s (48 k-points) and 17 s (18 k-points) on 16 vCPUs (AMD EPYC).", "r²SCAN single point with band energies, 3 runs (68 atoms, 18 k-points): from 14 s (bands at 16 k-points) to 27 s (bands at 45 k-points) on 16 vCPUs (AMD EPYC), summing to 55 s.", "r²SCAN+SOC single point with band energies (68 atoms, 18 k-points, with a search for the band edges over many further k-points): 36 s on 16 vCPUs (AMD EPYC).", "Together these used 33 vCPU-minutes."]}}